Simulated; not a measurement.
{"formula": "Pb2GeCl6", "space_group": "P2_1/c", "property": "orbital make-up of the electronic states", "method": {"name": "r²SCAN+rVV10, with Löwdin's projections of the states", "program": "our DFT code", "known_error": "In our tests on 61 crystals, our DFT code and VASP agreed within 0.05 eV on a centre and 1 point on a share nine times in ten, but another choice of orbitals often changes a share by 10 to 60% of itself, and typically moves a centre by 0.1 eV, or by 0.3 for an early metal's d and 0.7 for a metal's p."}, "notes": ["Our DFT code projects the states on free atoms' orbitals, made orthogonal by Löwdin's method, and our own script averages over energy, so counts and shares are approximate.", "A shell's centre is the mean energy of the middle 80% of its filled states, over all its element's atoms, and its marks are the means around their 10% and 90% points. Its count includes its share of the bonds, so a formally empty shell has one too.", "Energies are from the valence-band top, and states are counted down to −17 eV. A shell may have gaps between its marks, so its centre is a mean and needn't be a level. Weight in a distant band can pull a mark far out, and the centre too.", "The shares of the highest filled and the lowest empty state are means over any states that are degenerate with them. Those within 0.3 eV can differ, since a flatter band nearby can outweigh that state.", "The rest of the states lies in shells that aren't named, such as most elements' outer s, or in no orbital, as between the atoms.", "These states are calculated without spin–orbit coupling, which would split Pb 6p.", "The remaining notes are on the crystal's structure and ground state.", "Without spin–orbit coupling, the gap in r²SCAN+rVV10 of a halide of Tl or Pb is typically about 10% too narrow.", "With spin–orbit coupling a gap in r²SCAN+rVV10 is usually too narrow, so it needn't be nearer the real one than the gap without."], "values": {"filled_shells": {"Pb 6s": {"electrons_per_atom": 2.0, "centre_eV": -6.79, "lower_mark_eV": -8.2, "upper_mark_eV": -1.6}, "Pb 6p": {"electrons_per_atom": 1.2, "centre_eV": null, "lower_mark_eV": null, "upper_mark_eV": -2.3}, "Ge 4s": {"electrons_per_atom": 2.0, "centre_eV": -5.56, "lower_mark_eV": -9.4, "upper_mark_eV": -0.1}, "Ge 4p": {"electrons_per_atom": 1.5, "centre_eV": null, "lower_mark_eV": null, "upper_mark_eV": -2.7}, "Cl 3p": {"electrons_per_atom": 5.4, "centre_eV": -2.61, "lower_mark_eV": -4.6, "upper_mark_eV": -1.4}}, "shares_within_0.3_eV_of_the_valence_band_top_percent": {"Cl 3p": 68, "Ge 4s": 28, "Pb 6p": 2, "Pb 6s": 1, "the rest": 2}, "shares_within_0.3_eV_of_the_conduction_band_bottom_percent": {"Pb 6p": 63, "Ge 4p": 15, "Cl 3p": 9, "the rest": 13}, "shares_of_the_highest_filled_state_percent": {"Cl 3p": 69, "Ge 4s": 26, "Pb 6s": 2, "Pb 6p": 1, "the rest": 1}, "shares_of_the_lowest_empty_state_percent": {"Pb 6p": 65, "Ge 4p": 14, "Cl 3p": 6, "the rest": 15}}, "structure": {"cell": {"a": 6.495, "b": 7.675, "c": 11.327, "beta": 124.1}, "sites": [["Pb", "4e", 0.2712, 0.0963, 0.7419], ["Ge", "2a", 0, 0, 0], ["Cl", "4e", 0.1352, 0.0391, 0.2648], ["Cl", "4e", 0.2104, 0.6877, 0.0567], ["Cl", "4e", 0.4037, 0.1704, 0.0621]], "relaxed_in": "r²SCAN+rVV10", "starting_structure": "a calculated one from the Alexandria database"}, "ground_state": {"method": "r²SCAN+rVV10", "program": "our DFT code", "energy_above_hull_meV_per_atom": 44, "magnetic_order": "none"}, "notes_on_the_results": {"notes": ["Part of Pb 6p lies far down, among the s bands, which pull its lower mark down to −15.1 eV, and can pull its centre too, which comes out at −5.18 eV, so neither is given as a value.", "Part of Ge 4p lies far down, among the s bands, which pull its lower mark down to −15.0 eV, and can pull its centre too, which comes out at −5.40 eV, so neither is given as a value."]}, "run_times": {"this_property": ["Our DFT code, r²SCAN+rVV10 single point with density of states (18 atoms, 48 k-points, 432-point k-mesh for the density of states): 57 s on 16 vCPUs (Intel Xeon)."]}}